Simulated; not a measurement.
{"formula": "Y2ZrInO", "space_group": "P4/mmm", "property": "Bader charges", "method": {"name": "r²SCAN, with Bader's analysis of the density", "program": "our DFT code", "known_error": "In our tests on over 100 crystals, our DFT code's and VASP's mean charges of an element differed by 0.01 e in the median, and by about 0.3 e at most, in perchlorates, where our DFT code's match a calculation with all the electrons."}, "notes": ["A Bader charge is not an oxidation state: in a salt it's usually smaller, and in an alloy it also counts how the atoms share the space.", "Our own script averages the atoms' charges, and gives any maximum of the density on a bond between two like atoms of a non-metal or metalloid to those atoms.", "Electrons between the atoms, as in an electride, count as an atom's unless the density has a maximum there."], "caution": "The crystal's structure or ground state is in some doubt; see the notes after the results.", "values": {"mean_charges_e": {"Y": 1.36, "Zr": 0.72, "In": -1.85, "O": -1.58}, "mean_basin_volumes_Å3": {"Y": 17.2, "Zr": 21.4, "In": 35.7, "O": 12.0}}, "structure": {"cell": {"a": 4.848, "c": 4.403}, "sites": [["Y", "2e", 0, 0.5, 0.5], ["Zr", "1a", 0, 0, 0], ["In", "1c", 0.5, 0.5, 0], ["O", "1b", 0, 0, 0.5]], "relaxed_in": "r²SCAN", "starting_structure": "a calculated one from the Alexandria database"}, "ground_state": {"method": "r²SCAN", "program": "our DFT code", "energy_above_hull_meV_per_atom": 141, "magnetic_order": "antiferromagnetic"}, "notes_on_the_results": {"notes": ["The remaining notes are on the crystal's structure and ground state.", "DFT often gives a metal weak moments that the real one lacks, so this one's may not be real."]}, "run_times": {"this_property": ["Our DFT code, r²SCAN single point with Bader charges (10 atoms, 400 k-points, spin-polarised): 52 s on 4 vCPUs (AMD EPYC)."]}}